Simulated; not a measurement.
{"formula": "CsRb5Cl6", "space_group": "C2/m", "property": "refractive index and optical absorption", "method": {"name": "r²SCAN+rVV10 by independent particles, moved to HSE06's gap, without excitons, local fields, phonons or spin–orbit coupling", "program": "dft", "known_error": "In our tests on 54 crystals with direct gaps over 1.2 eV, it missed the refractive index measured below the gap by 3% on average, while Abbe numbers were about a quarter too high, and absorption near the edge was often only half the measured."}, "notes": ["The onsets rest on HSE06's gap, which is too narrow in such halides, and leave out excitons, which lower a real edge and so take back part of that error. In our tests on five, that gap lay from 1.5 eV under the measured edge of absorption to 0.3 above it.", "The remaining notes are on the crystal's structure and ground state.", "The gap of a halide in r²SCAN+rVV10 is typically 25 to 35% too narrow, by our tests."], "caution": "Some of these results are doubtful; see the notes after them.", "structure": {"cell": {"a": 8.103, "b": 14.027, "c": 8.096, "beta": 109.51}, "sites": [["Cs", "2a", 0, 0, 0], ["Rb", "2d", 0, 0.5, 0.5], ["Rb", "4g", 0, 0.3328, 0], ["Rb", "4h", 0, 0.1643, 0.5], ["Cl", "4i", 0.2587, 0, 0.7454], ["Cl", "8j", 0.2428, 0.3283, 0.7442]], "relaxed_in": "r²SCAN+rVV10", "starting_structure": "a calculated one from the Alexandria database"}, "values": {"refractive_index_at_long_wavelengths": 1.55, "electronic_permittivity": 2.4, "refractive_index_at_589_nm": 1.57, "birefringence_at_long_wavelengths": 0.0, "birefringence_at_589_nm": 0.0, "abbe_number": 50, "onset_of_direct_absorption_at_1_per_μm_eV": 6.33, "onset_above_band_gap_eV": 0.02, "onset_of_direct_absorption_at_10_per_μm_eV": 7.15, "direct_absorption_at_589_nm_per_μm": 0, "efficiency_of_an_ideal_solar_cell_0.5_μm_thick_by_direct_absorption_percent": 0.0}, "ground_state": {"method": "r²SCAN+rVV10", "program": "dft", "energy_above_hull_meV_per_atom": 14, "magnetic_order": "none"}, "notes_on_the_results": {"notes": ["Every transition is moved up by 0.82 eV, which makes the least direct gap 6.32 eV, as in HSE06. That is also its band gap.", "The transition across r²SCAN+rVV10's least direct gap, at Γ, is allowed: its Kane energy 2|p|²/m is 5.93 eV, as a mean over polarisations. That is summed over the 3 transitions within about 0.03 eV of the lowest.", "The polarisations' onsets lie close together: their spread, from where one reaches 1 per μm to where all do, is 0.01 eV.", "Up to 13 eV, the mean ε₂, smoothed by 0.1 eV, has peaks of 3.2 at 9.2 eV and 3.3 at 11.6 eV.", "Spin–orbit coupling, which is left out, narrows the band gap by 0.05 eV, and may move the onsets by as much."]}, "run_times": {"this_property": ["HSE06 single point with band energies (12 atoms, 18 k-points, bands at 4 k-points): 11 s on 16 vCPUs (AMD EPYC).", "r²SCAN+rVV10 single point with independent-particle optics (12 atoms, 36 k-points, 122 bands, k·p interpolation between the k-points): 62 s on 4 vCPUs (AMD EPYC).", "r²SCAN+rVV10 single point with independent-particle optics (12 atoms, 36 k-points, 1 k-point for the optics, 40 empty bands): 24 s on 4 vCPUs (AMD EPYC).", "Together these used 8.7 vCPU-minutes."]}}